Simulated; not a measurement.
{"formula": "Cu3(PF6)F6", "space_group": "Im-3m", "property": "plasma frequency and Fermi velocity", "method": {"name": "r²SCAN", "program": "The DFT code and BoltzTraP2 26.3.1", "known_error": "In our tests on 28 metals, its plasma frequencies missed the measured ones by 13% in the median and were mostly too high, most of all in the magnets Fe and FeSn, at 1.7 and 2.6 times the measured."}, "notes": ["BoltzTraP2 interpolated the bands from 60 irreducible k-points. The sums over the Fermi surface are at 300 K, without spin–orbit coupling. The plasma frequency is Drude's, unscreened. All electrons are taken to have one mean free path λ, which isn't calculated. Correlations that make electrons heavier are left out.", "These are the figures of the magnetic order that is given, and can change much with that order.", "The remaining notes are on the crystal's structure and ground state.", "Without a U, r²SCAN can turn an insulating oxide or halide with moments into a metal.", "r²SCAN can give a metal moments that are too large, or that the real one lacks, and can choose the wrong order."], "values": {"plasma_frequency_eV": 0.85, "rms_fermi_velocity_1e5_m_per_s": 0.77, "resistivity_times_mean_free_path_1e-16_ohm_m2": 54.1}, "structure": {"cell": {"a": 7.516}, "sites": [["Cu", "6b", 0, 0.5, 0.5], ["P", "2a", 0, 0, 0], ["F", "12d", 0.25, 0, 0.5], ["F", "12e", 0.214, 0, 0]], "relaxed_in": "r²SCAN", "starting_structure": "a calculated one from the Materials Project"}, "ground_state": {"method": "r²SCAN", "program": "dft", "energy_above_hull_meV_per_atom": 56, "magnetic_order": "antiferromagnetic"}, "notes_on_the_results": {"notes": ["On their own k-mesh, these sums have 0.61 states per eV and atom at the Fermi level.", "The remaining notes are on the crystal's structure and ground state.", "The ground state's Fermi level lies about 0.1 eV below a gap of about 1.2 eV, with 2 holes between them for every 32 atoms."]}, "run_times": {"this_property": ["r²SCAN single point with band energies, 7 runs (32 atoms, 500 k-points, spin-polarised): from 22 s (bands at 19 k-points) to 73 s (bands at 160 k-points) on 16 vCPUs (AMD EPYC), summing to 5.8 min.", "BoltzTraP2, band interpolation and Boltzmann transport, 3 runs (32 atoms, 6 bands): from 2 s (28 irreducible k-points) to 3 s (19 irreducible k-points) on 4 vCPUs (AMD EPYC), summing to 7 s.", "Together these used 92 vCPU-minutes."]}}